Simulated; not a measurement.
{"formula": "HfPdGe", "space_group": "P2_1/m", "property": "electric field gradients and quadrupole couplings", "method": {"name": "r²SCAN", "program": "our DFT code", "known_error": "In our tests on 74 crystals, 83 quadrupole couplings of various elements lay typically 10% from the measured ones, and within 25% four times in five, though small ones can be far off."}, "notes": ["The gradients are for atoms at rest. Vzz is the tensor's principal value of largest size. A coupling is the size of eQVzz/h, for the isotope's tabulated quadrupole moment Q (Stone, IAEA, INDC(NDS)-0833, 2021). A site's number counts its element's sites in the structure's order.", "Spin–orbit coupling is left out, which can move the gradients at and beside Hf. In our tests it moved some heavy elements' by next to nothing, and Bi's in Bi₂Se₃ by over half."], "caution": "Some of these results are doubtful; see the notes after them.", "structure": {"cell": {"a": 6.674, "b": 3.942, "c": 11.473, "beta": 90.07}, "sites": [["Hf", "2e", 0.0304, 0.25, 0.2078], ["Hf", "2e", 0.533, 0.25, 0.122], ["Hf", "2e", 0.6619, 0.25, 0.4209], ["Pd", "2e", 0.0029, 0.25, 0.5911], ["Pd", "2e", 0.142, 0.25, 0.9587], ["Pd", "2e", 0.6275, 0.25, 0.7058], ["Ge", "2e", 0.2511, 0.25, 0.4158], ["Ge", "2e", 0.2615, 0.25, 0.75], ["Ge", "2e", 0.7493, 0.25, 0.9156]], "relaxed_in": "r²SCAN", "starting_structure": "a calculated one from the Materials Project"}, "values": {"sites": {"Hf1": {"Vzz_1e21_V_per_m2": 5.05, "asymmetry": 0.97, "isotope": "177Hf", "quadrupole_coupling_size_MHz": 411, "highest_NQR_line_MHz": 79.1}, "Hf2": {"Vzz_1e21_V_per_m2": -3.6, "asymmetry": 0.67, "isotope": "177Hf", "quadrupole_coupling_size_MHz": 293, "highest_NQR_line_MHz": 59.9}, "Hf3": {"Vzz_1e21_V_per_m2": -4.23, "asymmetry": 0.47, "isotope": "177Hf", "quadrupole_coupling_size_MHz": 345, "highest_NQR_line_MHz": 72.3}, "Pd1": {"Vzz_1e21_V_per_m2": -1.52, "asymmetry": 0.67, "isotope": "105Pd", "quadrupole_coupling_size_MHz": 24.3, "highest_NQR_line_MHz": 6.79}, "Pd2": {"Vzz_1e21_V_per_m2": 1.61, "asymmetry": 0.7, "isotope": "105Pd", "quadrupole_coupling_size_MHz": 25.7, "highest_NQR_line_MHz": 7.13}, "Pd3": {"Vzz_1e21_V_per_m2": 1.77, "asymmetry": 0.25, "isotope": "105Pd", "quadrupole_coupling_size_MHz": 28.2, "highest_NQR_line_MHz": 8.36}, "Ge1": {"Vzz_1e21_V_per_m2": 7.06, "asymmetry": 0.34, "Vzz_axis": "towards a neighbouring Pd", "isotope": "73Ge", "quadrupole_coupling_size_MHz": 33.5, "highest_NQR_line_MHz": 5.52}, "Ge2": {"Vzz_1e21_V_per_m2": -3.71, "asymmetry": 0.18, "Vzz_axis": "along b", "isotope": "73Ge", "quadrupole_coupling_size_MHz": 17.6, "highest_NQR_line_MHz": 2.92}, "Ge3": {"Vzz_1e21_V_per_m2": 6.35, "asymmetry": 0.06, "Vzz_axis": "at 25° to its shortest bond (to Pd)", "isotope": "73Ge", "quadrupole_coupling_size_MHz": 30.1, "highest_NQR_line_MHz": 5.01}}}, "ground_state": {"method": "r²SCAN", "program": "our DFT code", "energy_above_hull_meV_per_atom": 0, "magnetic_order": "none"}, "notes_on_the_results": {"notes": ["By Löwdin's projections, Ge1's p orbital along the axis of Vzz holds 1.03 electrons, and the two across it 1.12 each on average; Ge2's p orbital along the axis of Vzz holds 1.11 electrons, and the two across it 1.07 each on average; Ge3's p orbital along the axis of Vzz holds 1.04 electrons, and the two across it 1.12 each on average. These counts move charge from anions to cations, so they compare only between sites with like neighbours, and to about 0.03 electron. In our tests an imbalance of under 0.2 electron followed the gradient poorly.", "The gradient at Pd1, Pd2 and Pd3 is what is left of large parts that cancel. In our repeats of gradients over 0.3 × 10²¹ V/m² that passed our other checks, our DFT code's and VASP's sizes differed by over a quarter at 3 of 36 sites of Pd and 12 of 55 of Pt.", "At Hf1, Hf2, Hf3, Pd1, Pd2 and Pd3, a coarser mesh of k-points may change the gradient by up to a quarter, or by 0.04 × 10²¹ V/m² where it is small.", "Where the asymmetry is near 1, Vzz's sign and axis say little."]}, "run_times": {"this_property": ["Our DFT code, r²SCAN single point with electric field gradients, 2 runs (18 atoms): 34 s (324 k-points) and 57 s (616 k-points) on 16 vCPUs (AMD EPYC).", "Our DFT code, r²SCAN single point (18 atoms, 324 k-points): 51 s on 16 vCPUs (AMD EPYC).", "Together these used 38 vCPU-minutes."]}}